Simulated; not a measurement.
{"formula": "Bi6HfO8(PO4)2", "space_group": "C2", "property": "point defect", "of": {"defect": "Al on Hf's site"}, "method": {"name": "HSE06 supercell at one k-point, with the atoms held where r²SCAN left them after a search in PBEsol, and corrected for its size", "program": "VASP 6.6.1, with our DFT code for the band gap and the permittivities, and pydefect 0.10.1 for the correction", "known_error": "Only two deep acceptors' levels were checked, which were 0.06 and 0.13 eV deeper than measured; it binds localised holes less deeply than our study in r²SCAN, by up to 2 eV in the widest gaps."}, "notes": ["Charges from +1 to −1 were calculated, in a supercell of 75 atoms whose images lie 11.3 Å apart. There, at one mean-value k-point, away from Γ, VASP relaxed nine defect structures with PBEsol, and then, with r²SCAN, the best at each charge that the defect held. A relaxation stops, often at its first step in the second functional, once it is predicted to gain under 4 meV more in the first or 8 meV in the second, and that gain is counted. One that runs out of steps may have up to 50 meV left. The size correction (after Kumagai and Oba) uses a static permittivity of 19 to 47 by axis.", "This Al has no valence electron left to give once the defect's charge is −1, so at +1 the further holes are on the host's atoms. Only the nearest neighbours are listed, so longer bonds may be left out.", "In such a compound of Bi, HSE06's gap may be too wide as well as too narrow, and the levels' depths err with it.", "The remaining notes are on the crystal's structure and ground state.", "With spin–orbit coupling a gap in r²SCAN is usually too narrow, so it needn't be nearer the real one than the gap without."], "caution": "Some of these results are doubtful; see the notes after them.", "values": {"host_band_gap_eV": 4.11, "stable_charges": [1, -1], "transition_levels": [{"charges": "+1/-1", "above_valence_band_eV": 0.68, "below_conduction_band_eV": 3.44}]}, "structure": {"cell": {"a": 15.581, "b": 5.458, "c": 11.429, "beta": 132.78}, "sites": [["Bi", "4c", 0.0089, 0, 0.3503], ["Bi", "4c", 0.1654, 0.4974, 0.6786], ["Bi", "4c", 0.1799, 0.5556, 0.0174], ["Hf", "2a", 0, 0.9827, 0], ["P", "4c", 0.1326, 0.4794, 0.2774], ["O", "2b", 0, 0.2493, 0.5], ["O", "2b", 0, 0.7638, 0.5], ["O", "4c", 0.0507, 0.6972, 0.166], ["O", "4c", 0.0683, 0.2427, 0.172], ["O", "4c", 0.1383, 0.4644, 0.4144], ["O", "4c", 0.1465, 0.7367, 0.8189], ["O", "4c", 0.1474, 0.2304, 0.8142], ["O", "4c", 0.1529, 0.9294, 0.058], ["O", "4c", 0.2486, 0.5017, 0.318]], "relaxed_in": "r²SCAN", "starting_structure": "a guess, made by putting other elements into another crystal's structure, and relaxing or resizing it with learned potentials"}, "ground_state": {"method": "r²SCAN", "program": "our DFT code", "energy_above_hull_meV_per_atom": 0, "magnetic_order": "none"}, "notes_on_the_results": {"notes": ["VASP then ran HSE06 on three of the defect's structures and on the perfect cell, with the atoms held. Those are the states that were stable in r²SCAN or might become so, and the hybrid hasn't tested any other charge. The valence-band top is the perfect cell's highest level, moved by r²SCAN's step from its k-point to the true top, and the gap of 4.1 eV is HSE06's by our DFT code. These values leave out spin–orbit coupling, which narrows the ground state's gap by 0.35 eV.", "As the Fermi level rises through the gap, the defect's charge goes from +1 to −1. (+1/−1) lies 0.68 eV above the valence-band top and 3.44 eV below the conduction-band bottom. It takes more than one electron at once (negative U), and there the charge 0 lies 0.12 eV higher.", "Counting from the valence-band top, the study from r²SCAN's energies, in the same gap, has (+1/0) unsettled at 0.32 eV; (0/−1) at 0.78 eV. That study's energy at a charge of 0 isn't plain r²SCAN's, whose self-interaction tends to spread a carrier. The trapped hole's energy is taken from its orbital, as calculated in the same structure without that carrier.", "At a charge of −1, it has 6 O at 1.83 to 2.11 Å, where Hf had 6 O at 2.01 to 2.15 Å. At a charge of +1, it has 5 O at 1.74 to 1.99 Å, where Hf had 6 O at 2.01 to 2.15 Å (of which 1 O is now 2.56 Å away), and lies 0.3 Å off the site, and one O atom has moved 1.4 Å off its site, and two O have formed a bond of 1.49 Å.", "At a charge of +1, HSE06 leaves a force of 1.0 eV/Å, net of any in the perfect cell, on an atom, so that state might gain up to some tenths of an eV by relaxing. With self-interaction taken out, the study in r²SCAN traps a hole 0.78 eV from the valence-band top, at a charge of 0. Methods can differ by half an eV or more on such a carrier, even on one structure.", "The remaining notes are on the crystal's structure and ground state.", "Without spin–orbit coupling, a wide gap in r²SCAN of an oxide of Bi is typically within about 10% of the measured edge of absorption."]}, "run_times": {"this_property": ["Our DFT code, r²SCAN single point (25 atoms, 24 k-points): 18 s on 4 vCPUs (AMD EPYC).", "Our DFT code, HSE06 single point with band energies (25 atoms, 24 k-points, bands at 1 k-point): 2.7 min on 16 vCPUs (AMD EPYC).", "Our DFT code, r²SCAN single point with band energies (25 atoms, 72 k-points, bands at 4 k-points): 15 s on 16 vCPUs (AMD EPYC).", "Our DFT code, r²SCAN DFPT Γ-point phonons, permittivity and Born charges with their ground state (25 atoms, 24 k-points, further k-points of its own for the field's response): 1.8 min on 16 vCPUs (AMD EPYC).", "Our DFT code, r²SCAN DFPT Γ-point phonons with their ground state (25 atoms, 120 k-points): 4.3 min on 16 vCPUs (AMD EPYC).", "pydefect, finite-size charge corrections, 16 runs: 2 to 5 s each on 4 vCPUs, summing to 44 s.", "Its runs, timed or not, include those on the perfect crystal, and the semilocal search for the defect's structures."]}}